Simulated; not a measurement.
{"property": "hyperfine couplings of a paramagnetic defect, as ESR and ENDOR would see them", "host": "rutile SnO₂", "formula": "SnO2", "defect": "Ga on a site of Sn next to Zn on a site of Sn", "symbol": "Ga_Sn–Zn_Sn", "charge": -2, "spin_S": "1/2", "method": "Every coupling is calculated by DFT, and not measured, in the plane-wave PAW program VASP 6.6.1 (a patched build), with the tensors as in Szász, Hornos, Marsman and Gali (Phys. Rev. B 88, 075202). Each is under its method's name: the screened hybrid HSE06; DD-PBE0, an unscreened hybrid with a share of 1/ε∞ = 0.243 of exact exchange (with ε∞ from r²SCAN in our DFT code); the meta-GGA r²SCAN; or the GGA PBEsol. With less exact exchange a trapped carrier tends to spread further. The cell has 120 sites, on r²SCAN's lattice from our DFT code, with the Γ point alone, a cutoff of 405 eV and the PAW files Ga_d_GW, O, Sn_d_GW and Zn_GW. The starting structure and the spin came from an earlier search over sites, shapes and spins, in r²SCAN and HSE06 in our DFT code. HSE06 relaxed it at that spin, aiming at forces under 0.05 eV/Å. Each method was then made self-consistent at that one structure and spin, from HSE06's orbitals. The contact term includes VASP's perturbative term for the core's polarisation at O, which VASP finds with a GGA's potential in every method. It leaves out the frozen core's polarisation at Ga, Sn and Zn. The calculation is scalar-relativistic, with no spin–orbit coupling, and so has no g shift and no orbital term. It has no vibrations either. Nuclear spins, moments and abundances are from EasySpin's table, after Stone (IAEA INDC(NDS)-0658 and 0650). For Zn the quadrupole moment is from Stone's later table (INDC(NDS)-0833).", "lab_check": "For nuclei other than transition-metal guests' own, the method passed its check against 73 measured couplings of 45 centres: HSE06's median error in a coupling's size was 7%, with 65 within 30%. DD-PBE0's was 7%, r²SCAN's 10% and PBEsol's 19%. HSE06's median error in 16 measured quadrupole couplings' sizes was 8%, and 58 of 71 centres had the point group of their source's model. Signs weren't checked, and many of the measured values were read from abstracts or from others' tables. Another 8 measured centres have no finished calculation.", "known_error": "In tests in HSE06 on a few centres, the largest coupling of the atom with the most spin changed by up to 7% in a cell twice as large (5 centres, in SiC, AlN, Si₃N₄ and HfO₂), by up to 3% with a higher cutoff and finer grids (9 centres), and by under 1% when relaxed further (10). In the first two of those tests, weaker couplings changed by up to 11% and 6%. All of those were at the Γ point. For five more centres in smaller cells of InGaZnO₄, In₂O₃ and ZnO, three of them at a mean-value point, the higher cutoff and finer grids changed none by over 4%. In narrower gaps the spin reaches further, and the errors are larger: for Se⁺ in Si, in PBEsol, 512 sites on a mesh changed the nearest Si's coupling by about 20%, and a weaker one by over a factor of two. Each PAW file was tested on a few small radicals or free ions, against all-electron X2C in PySCF in the same functional, with the coupling's operator by our own code. Each isotope below has VASP's error in a for the worst test with s-like spin, and for the worst with pure p or d spin, whose a comes from polarisation alone, where there was such a test. Those errors are percentages of the all-electron HSE06 value, and a positive one lies on the side away from zero. With p or d spin, much of r²SCAN's and PBEsol's difference from HSE06 in a is this error in the core's treatment, so b and the atoms' spins compare the functionals more fairly. The field gradients weren't tested in that way. Quadrupole couplings of B, Zn, Ga, Ge and In may be somewhat off. Searching 61 defects again, with three times the random moves, found a lower state at 7 of their 183 stable charges (4%).", "definitions": "Couplings are for H = S·A·I, with the state's whole spin S, and include the sign of the isotope's magnetic moment. The isotropic part a is the contact term. The axial part b is half of the dipolar principal value of largest size, so an axial tensor has a + 2b along its axis and a − b across it. At g = 2, 28.0 MHz splits a line by 1 mT. Vzz is the electric field gradient's principal value of largest size, and η is |Vxx − Vyy|/|Vzz|. In the methods other than HSE06, b and Vzz are from the principal values whose axes lie nearest to HSE06's. An atom's spin is the net spin, in electrons, of all the space that is nearer to it than to any other atom, so a vacancy's is shared among its neighbours. The parts by angular momentum are those within its PAW sphere, which misses much of a diffuse orbital and can take in some of a neighbour's. Places are in Å from the defect's middle. They and the axes are in the Cartesian frame of the primitive cell below. A small v is a vacancy.", "structure_in_HSE06": {"in_words": "One Ga lies on a 6-fold site of Sn, with 6 O at 1.93 to 2.09 Å. One Zn lies on a 6-fold site of Sn, with 6 O at 2.04 to 2.29 Å. Those two atoms are 3.96 Å apart.", "atoms_as_element_x_y_z_spin": ["Ga 1.27 -1.28 0.83 -0.01", "Zn -1.27 1.28 -0.83 0.00", "O 2.62 -2.65 0.83 0.00", "O 0.27 -2.10 -0.70 0.01", "O 2.09 -0.29 -0.70 0.01", "O 0.27 -2.09 2.38 0.01", "O 2.09 -0.28 2.38 0.01", "O -2.16 2.17 -2.44 0.00", "O -0.20 0.21 0.89 0.94", "O -2.13 2.14 0.87 0.00", "O 0.29 2.68 -0.76 0.01", "O -2.68 -0.27 -0.75 0.01", "O -0.28 0.28 -2.40 0.00"]}, "spin_on_all_atoms_by_element": {"HSE06": {"Ga": -0.01, "O": 1.02, "Sn": -0.01, "Zn": 0.0}, "DD-PBE0": {"Ga": -0.01, "O": 1.02, "Sn": -0.01, "Zn": 0.0}, "r²SCAN": {"Ga": -0.01, "O": 1.02, "Sn": -0.01, "Zn": 0.0}, "PBEsol": {"Ga": -0.01, "O": 1.03, "Sn": -0.02, "Zn": 0.0}}, "isotopes": {"⁶⁹Ga": {"I": "3/2", "γ/2π_MHz/T": 10.248, "Q_barn": 0.171, "natural_abundance_percent": 60.108, "tests_on_radicals": {"with s-like spin": {"all_electron_a_in_HSE06_MHz": 1783, "VASP's_error_percent": {"HSE06": -1, "r²SCAN": -3, "PBEsol": 0}}, "with pure p spin": {"all_electron_a_in_HSE06_MHz": -310, "VASP's_error_percent": {"HSE06": 22, "r²SCAN": 31, "PBEsol": 5}}, "VASP's_error_in_b_in_HSE06_percent": -2}}, "⁶⁷Zn": {"I": "5/2", "γ/2π_MHz/T": 2.669, "Q_barn": 0.122, "natural_abundance_percent": 4.1, "tests_on_radicals": {"with s-like spin": {"all_electron_a_in_HSE06_MHz": 577, "VASP's_error_percent": {"HSE06": -2, "r²SCAN": -1, "PBEsol": 0}}, "VASP's_error_in_b_in_HSE06_percent": 3}}, "¹⁷O": {"I": "5/2", "γ/2π_MHz/T": -5.774, "Q_barn": -0.0256, "natural_abundance_percent": 0.038, "tests_on_radicals": {"with s-like spin": {"all_electron_a_in_HSE06_MHz": -275, "VASP's_error_percent": {"HSE06": 3, "r²SCAN": 15, "PBEsol": 6}}, "with pure p spin": {"all_electron_a_in_HSE06_MHz": -58.8, "VASP's_error_percent": {"HSE06": 5, "r²SCAN": 69, "PBEsol": 19}}, "VASP's_error_in_b_in_HSE06_percent": 2}}, "¹¹⁹Sn": {"I": "1/2", "γ/2π_MHz/T": -15.966, "natural_abundance_percent": 8.59, "tests_on_radicals": {"with s-like spin": {"all_electron_a_in_HSE06_MHz": -4108, "VASP's_error_percent": {"HSE06": -2, "r²SCAN": -3, "PBEsol": 4}}, "with pure p spin": {"all_electron_a_in_HSE06_MHz": -1134, "VASP's_error_percent": {"HSE06": -9, "r²SCAN": -22, "PBEsol": 8}}, "VASP's_error_in_b_in_HSE06_percent": 0}}}, "about_the_shells": "No symmetry was imposed on the runs. The approximate point group has those of the crystal's operations that keep the nearby atoms within 0.07 Å (0.2 Å in a flexible network, if its bonds match), and the main spins and their couplings within 15%, in HSE06 or on a mesh if one was run. Spins and tensors are averaged over it, since the supercell and its k-point often have less symmetry than the defect. Where they split like nuclei by more than that, the group found is too low. A shell is the nuclei of one element that lie about as far from the defect's middle and whose principal values match within about 5% of the largest, by symmetry or by chance. Its values are their mean, and its place, neighbours and axis are those of one of them. Only the defect's own atoms, those with the most spin and the most strongly coupled are given, and none that lies nearly as close to the defect's image in the next cell. The values are for one frozen structure, whose spin can be gathered on fewer atoms than ESR finds. A real centre that hops or tunnels between like distortions shows their average, and one on another of the host's sites may differ.", "approximate_point_group": "Cs", "shells": [{"nucleus": "⁶⁹Ga", "count": 1, "role": "the defect's own", "place_Å": "1.27 -1.28 0.83", "from_the_nearest_atom_with_the_most_spin_Å": 2.09, "neighbours": "6 O at 1.93 to 2.09 Å", "spin_on_each_atom": {"HSE06": -0.007, "DD-PBE0": -0.007, "r²SCAN": -0.008, "PBEsol": -0.007}, "spin_in_its_sphere_in_HSE06": {"s": -0.003, "p": -0.006, "d": -0.001}, "isotropic_a_MHz": {"HSE06": -46.5, "DD-PBE0": -46.1, "r²SCAN": -48.8, "PBEsol": -54.5}, "axial_b_MHz": {"HSE06": -0.37, "DD-PBE0": -0.36, "r²SCAN": -0.64, "PBEsol": -0.48}, "principal_values_in_HSE06_MHz": [-47.2, -46.2, -46.0], "axis_of_b_in_HSE06": "-0.70 0.70 0.12", "quadrupole_coupling_eQVzz/h_MHz": {"HSE06": -8.3, "DD-PBE0": -8.29, "r²SCAN": -7.26, "PBEsol": -6.14}, "η_in_HSE06": 0.87}, {"nucleus": "⁶⁷Zn", "count": 1, "role": "the defect's own", "place_Å": "-1.27 1.28 -0.83", "from_the_nearest_atom_with_the_most_spin_Å": 2.29, "neighbours": "6 O at 2.04 to 2.29 Å", "spin_on_each_atom": {"HSE06": -0.003, "DD-PBE0": -0.003, "r²SCAN": -0.003, "PBEsol": -0.003}, "spin_in_its_sphere_in_HSE06": {"s": -0.001, "p": -0.002, "d": 0.001}, "isotropic_a_MHz": {"HSE06": -5.21, "DD-PBE0": -5.17, "r²SCAN": -5.6, "PBEsol": -7.26}, "axial_b_MHz": {"HSE06": -0.22, "DD-PBE0": -0.22, "r²SCAN": -0.26, "PBEsol": -0.15}, "principal_values_in_HSE06_MHz": [-5.65, -5.07, -4.91], "axis_of_b_in_HSE06": "0.59 -0.59 -0.54", "quadrupole_coupling_eQVzz/h_MHz": {"HSE06": 8.51, "DD-PBE0": 8.53, "r²SCAN": 7.88, "PBEsol": 6.77}, "η_in_HSE06": 0.26}, {"nucleus": "¹⁷O", "count": 1, "role": "the one with the most spin in HSE06", "place_Å": "-0.20 0.21 0.89", "neighbours": "1 Ga at 2.09 Å, 1 Sn at 2.14 Å and 1 Zn at 2.29 Å", "spin_on_each_atom": {"HSE06": 0.937, "DD-PBE0": 0.936, "r²SCAN": 0.866, "PBEsol": 0.651}, "spin_in_its_sphere_in_HSE06": {"s": 0.013, "p": 0.736}, "isotropic_a_MHz": {"HSE06": -50.9, "DD-PBE0": -50.8, "r²SCAN": -103, "PBEsol": -23.9}, "core's_part_of_a_in_HSE06_MHz": 116, "axial_b_MHz": {"HSE06": -135, "DD-PBE0": -135, "r²SCAN": -127, "PBEsol": -92.9}, "principal_values_in_HSE06_MHz": [-321, 85.6, 82.8], "axis_of_b_in_HSE06": "0.71 0.71 0.00", "quadrupole_coupling_eQVzz/h_MHz": {"HSE06": -14.3, "DD-PBE0": -14.3, "r²SCAN": -12.9, "PBEsol": -7.59}, "η_in_HSE06": 0.38}, {"nucleus": "¹¹⁹Sn", "count": 1, "place_Å": "-1.25 1.26 2.43", "from_the_nearest_atom_with_the_most_spin_Å": 2.14, "neighbours": "6 O at 1.99 to 2.14 Å", "spin_on_each_atom": {"HSE06": -0.006, "DD-PBE0": -0.006, "r²SCAN": -0.007, "PBEsol": -0.006}, "spin_in_its_sphere_in_HSE06": {"s": -0.004, "p": -0.008, "d": -0.002, "f": 0.002}, "isotropic_a_MHz": {"HSE06": 167, "DD-PBE0": 166, "r²SCAN": 174, "PBEsol": 208}, "axial_b_MHz": {"HSE06": 7.94, "DD-PBE0": 7.86, "r²SCAN": 7.78, "PBEsol": 5.97}, "principal_values_in_HSE06_MHz": [183, 161, 157], "axis_of_b_in_HSE06": "-0.57 0.57 0.58"}, {"nucleus": "¹¹⁹Sn", "count": 1, "place_Å": "-3.56 3.55 0.83", "from_the_nearest_atom_with_the_most_spin_Å": 4.74, "neighbours": "6 O at 2.01 to 2.09 Å", "spin_on_each_atom": {"HSE06": -0.001, "DD-PBE0": -0.001, "r²SCAN": -0.001, "PBEsol": -0.001}, "isotropic_a_MHz": {"HSE06": 18.3, "DD-PBE0": 18.1, "r²SCAN": 25.7, "PBEsol": 34.8}, "axial_b_MHz": {"HSE06": 0.43, "DD-PBE0": 0.44, "r²SCAN": 0.49, "PBEsol": 0.46}, "principal_values_in_HSE06_MHz": [19.1, 17.8, 17.8], "axis_of_b_in_HSE06": "0.71 -0.71 -0.02"}, {"nucleus": "¹¹⁹Sn", "count": 1, "place_Å": "1.15 -1.16 3.97", "from_the_nearest_atom_with_the_most_spin_Å": 3.63, "neighbours": "6 O at 2.05 to 2.09 Å", "spin_on_each_atom": {"HSE06": 0.0, "DD-PBE0": 0.0, "r²SCAN": -0.001, "PBEsol": -0.001}, "isotropic_a_MHz": {"HSE06": 12.4, "DD-PBE0": 12.4, "r²SCAN": 21.9, "PBEsol": 30.0}, "axial_b_MHz": {"HSE06": -0.47, "DD-PBE0": -0.47, "r²SCAN": -0.42, "PBEsol": -0.32}, "principal_values_in_HSE06_MHz": [13.1, 12.6, 11.5], "axis_of_b_in_HSE06": "0.43 -0.43 0.79"}, {"nucleus": "¹¹⁹Sn", "count": 1, "place_Å": "1.12 -1.13 -2.31", "from_the_nearest_atom_with_the_most_spin_Å": 3.71, "neighbours": "6 O at 1.99 to 2.11 Å", "spin_on_each_atom": {"HSE06": 0.0, "DD-PBE0": 0.0, "r²SCAN": 0.0, "PBEsol": -0.001}, "isotropic_a_MHz": {"HSE06": 8.72, "DD-PBE0": 8.68, "r²SCAN": 14.9, "PBEsol": 25.3}, "axial_b_MHz": {"HSE06": -0.47, "DD-PBE0": -0.47, "r²SCAN": -0.43, "PBEsol": -0.41}, "principal_values_in_HSE06_MHz": [9.38, 9.01, 7.78], "axis_of_b_in_HSE06": "-0.40 0.40 0.82"}, {"nucleus": "¹¹⁹Sn", "count": 2, "place_Å": "1.19 3.58 4.03", "from_the_nearest_atom_with_the_most_spin_Å": 4.82, "neighbours": "6 O at 2.06 to 2.07 Å", "spin_on_each_atom": {"HSE06": 0.0, "DD-PBE0": 0.0, "r²SCAN": 0.0, "PBEsol": 0.0}, "isotropic_a_MHz": {"HSE06": 8.21, "DD-PBE0": 8.09, "r²SCAN": 14.1, "PBEsol": 17.9}, "axial_b_MHz": {"HSE06": -0.7, "DD-PBE0": -0.7, "r²SCAN": -0.68, "PBEsol": -0.41}, "principal_values_in_HSE06_MHz": [8.94, 8.88, 6.82], "axis_of_b_in_HSE06": "0.46 0.56 0.69"}], "agreement_between_methods": {"about": "Each is against HSE06. The overlap is 1 − Σ|s − s′|/Σ(|s| + |s′|) over all atoms, and is 1 where their spins are the same. The counts and the mean are over the shells above that have a principal value of 5 MHz or more in HSE06, and the mean is of the changes' sizes, in the principal value whose axis lies nearest to that of HSE06's largest. DD-PBE0 has nearly HSE06's share of exact exchange in this host, so their agreement is little test.", "DD-PBE0": {"overlap_of_the_atoms'_spins": 1.0, "shells_with_the_same_sign_of_a": "8 of 8", "same_strongest_shell": true, "mean_change_in_the_largest_principal_value_percent": 1}, "r²SCAN": {"overlap_of_the_atoms'_spins": 0.93, "shells_with_the_same_sign_of_a": "8 of 8", "same_strongest_shell": true, "mean_change_in_the_largest_principal_value_percent": 34}, "PBEsol": {"overlap_of_the_atoms'_spins": 0.72, "shells_with_the_same_sign_of_a": "8 of 8", "same_strongest_shell": false, "mean_change_in_the_largest_principal_value_percent": 76}}, "host_crystal": {"space_group": "P4_2/mnm", "primitive_cell_Å": ["0.0000 0.0000 3.2007", "4.7596 0.0000 0.0000", "0.0000 4.7596 0.0000"], "supercell_matrix": [[-2, 2, -1], [2, -1, -2], [-2, -2, 1]], "nearest_image_Å": 12.4}, "run_times": ["a rough start in PBEsol or PBEsol+U, an HSE06 relaxation, and the couplings in HSE06 and then in the three other methods, in VASP (120 atoms): 5,679 s on 16 vCPUs (AMD EPYC)."]}